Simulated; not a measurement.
{"formula": "Sr2MnReN4", "space_group": "Pmmn", "property": "plasma frequency and Fermi velocity", "method": {"name": "r²SCAN", "program": "The DFT code and BoltzTraP2 26.3.1", "known_error": "In our tests on 28 metals, its plasma frequencies missed the measured ones by 13% in the median and were mostly too high, most of all in the magnets Fe and FeSn, at 1.7 and 2.6 times the measured."}, "notes": ["BoltzTraP2 interpolated the bands from 360 irreducible k-points. The sums over the Fermi surface are at 300 K, without spin–orbit coupling. The plasma frequency is Drude's, unscreened. All electrons are taken to have one mean free path λ, which isn't calculated. Correlations that make electrons heavier are left out.", "These are the figures of the magnetic order that is given, and can change much with that order.", "The remaining notes are on the crystal's structure and ground state.", "r²SCAN can give a metal moments that are too large, or that the real one lacks, and can choose the wrong order."], "caution": "Some of these results are doubtful; see the notes after them.", "structure": {"origin_choice": 2, "cell": {"a": 5.779, "b": 7.112, "c": 6.131}, "sites": [["Sr", "4e", 0.25, 0.0025, 0.2409], ["Mn", "2a", 0.25, 0.25, 0.7824], ["Re", "2b", 0.25, 0.75, 0.7985], ["N", "4e", 0.25, 0.524, 0.6541], ["N", "4f", 0.5074, 0.25, 0.0007]], "relaxed_in": "r²SCAN", "starting_structure": "a calculated one from the Alexandria database"}, "values": {"plasma_frequency_eV": 1.0, "rms_fermi_velocity_1e5_m_per_s": 1.59, "resistivity_times_mean_free_path_1e-16_ohm_m2": 85.8, "lowest_plasma_frequency_eV": 0.59, "highest_plasma_frequency_eV": 1.41, "resistivity_times_mean_free_path_along_best_axis_1e-16_ohm_m2": 47.3, "resistivity_times_mean_free_path_along_worst_axis_1e-16_ohm_m2": 198}, "ground_state": {"method": "r²SCAN", "program": "dft", "energy_above_hull_meV_per_atom": 35, "magnetic_order": "antiferromagnetic"}, "notes_on_the_results": {"notes": ["The plasma frequency is 1.41 eV along a, 0.82 along c and 0.59 along b, with a root mean square of 1.00. On their own k-mesh, these sums have 0.24 states per eV and atom at the Fermi level.", "The resistivity times λ is 47.3 × 10⁻¹⁶ Ω m² along a, 114 along c and 198 along b, with a harmonic mean of 85.8.", "In this method it has few carriers, whose number rests on a slight overlap of the bands, so these figures are only rough.", "The remaining notes are on the crystal's structure and ground state.", "Without a U, r²SCAN may turn an insulating nitride with moments into a metal: in our tests HSE06 opened a gap of over 0.3 eV in 12 of 40 such metals."]}, "run_times": {"this_property": ["r²SCAN single point with band energies, 5 runs (16 atoms, 360 k-points, spin-polarised): from 46 s (bands at 63 k-points) to 1.7 min (bands at 320 k-points) on 16 vCPUs (Intel Xeon), summing to 6.3 min.", "BoltzTraP2, band interpolation and Boltzmann transport, 3 runs (16 atoms, 8 bands): from 2 s (63 irreducible k-points) to 3 s (360 irreducible k-points) on 4 vCPUs (Intel Xeon), summing to 8 s.", "Together these used 1.7 vCPU-hours."]}}